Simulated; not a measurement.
{"formula": "SnGeTe2", "space_group": "Pm", "property": "thermal expansion", "method": {"name": "the quasi-harmonic approximation to first order (Grüneisen's relation), by finite displacements in r²SCAN+rVV10", "program": "The DFT code for the forces and stresses, with our own scripts for the phonons and their sums", "known_error": "In our test of r²SCAN on 31 insulators without moments, mostly simple and all bonded in three dimensions, which left out unsettled results, the mean coefficient near 300 K was typically 9% from the measured one, and nine in ten were within 20%."}, "notes": ["Wavevectors q are in the reciprocal axes of the conventional cell.", "The values leave out spin–orbit coupling.", "The remaining notes are on the crystal's structure and ground state.", "With spin–orbit coupling a gap in r²SCAN+rVV10 is usually too narrow, so it needn't be nearer the real one than the gap without."], "caution": "The crystal's structure or ground state is in some doubt; see the notes after the results.", "values": {"mean_linear_expansion_at_300_K_1e-6_per_K": null}, "structure": {"cell": {"a": 4.478, "b": 4.32, "c": 6.234, "beta": 92.43}, "sites": [["Sn", "1a", 0, 0, 0], ["Ge", "1b", 0.4589, 0.5, 0.5198], ["Te", "1a", 0.0429, 0, 0.4858], ["Te", "1b", 0.5253, 0.5, 0.9706]], "relaxed_in": "r²SCAN+rVV10", "starting_structure": "an ordered model of a disordered alloy, made by putting other elements into a structure from the Materials Project or the Crystallography Open Database and relaxing it with the learned potential PET-OMat"}, "ground_state": {"method": "r²SCAN+rVV10", "program": "dft", "energy_above_hull_meV_per_atom": 34, "magnetic_order": "none"}, "notes_on_the_results": {"notes": ["The expansion isn't settled, since its modes vary too much over the zone: a set of wavevectors and a finer one give mean linear coefficients of 15.0 and 13.8 × 10⁻⁶/K, and differ by up to 5.3 in one direction. Also, its modes vary so much over the zone that these wavevectors don't stand for them, to judge by the learned potentials PET-OMAD and PET-MAD, on structures that the potentials relaxed and DFT didn't. The numbers that follow may be far off, and aren't counted as results. The phonons are frozen waves at 8 special wavevectors, in supercells of up to 24 atoms, with the crystal pulled and pushed by up to 0.8%. As a check, a set that samples the zone more coarsely (2 special wavevectors, in supercells of up to 16 atoms) gives a mean coefficient of 15.0 × 10⁻⁶/K and a mean Grüneisen parameter of 1.12. In one direction the two sets' coefficients differ by up to 5.3 × 10⁻⁶/K. Both sets were chosen from the lattice alone, since none of the learned potentials could guide the choice.", "At 300 K the mean linear coefficient is 13.8 × 10⁻⁶/K: 10.3 along a, 18.8 along b and 11.5 along c. The mean coefficient is 12.6 at 100 K, 13.6 at 200 K, 13.9 at 400 K, 13.9 at 500 K and 13.9 at 700 K. By 1000 K its length in one direction has changed by over 1.7%, beyond which this first-order theory isn't trusted. At face value, and if the crystal stays solid, it gives 13.9 at 1000 K, 13.9 at 1300 K and an average of 13.9 from 300 to 1000 K, which isn't counted as a result. The modes and the stiffness are kept as at 0 K, so above 300 K a real crystal's coefficient usually rises further than these do.", "At 300 K the coefficient is the mean Grüneisen parameter, 1.03, times the heat capacity, 1.35 J/(K cm³), over three times the bulk modulus, 33.6 GPa by Reuss's bound, all at the volume that zero-point motion gives at 0 K. The first two multiply to the thermal pressure coefficient, by which the pressure rises at fixed volume: 1.39 MPa/K. The full quasi-harmonic approximation, which lets the crystal soften as it swells, gives 15.0 × 10⁻⁶/K, and in insulators tends to overshoot. Here the full approximation takes each frequency as a straight line in the strain. In our test on seven cubic crystals, a fifth to a third of its rise over the first-order value came from that simplification.", "The lowest third of the modes, at 50 cm⁻¹ on average and with 53% of their kinetic energy on Te, have a Grüneisen parameter of 1.30, and add 5.9 × 10⁻⁶/K to the mean coefficient. For the middle third (93 cm⁻¹, 51% on Te) those are 1.58 and 7.0, and for the highest (133 cm⁻¹, 46% on Te) 0.20 and 0.9. In the coarser set of wavevectors the parameters differ from these by up to 0.45, and the frequencies by up to 8%. Modes with a negative Grüneisen parameter cancel 4% of what the rest adds. In the coarser set that share is 0%.", "In so low a symmetry the expansion's principal directions needn't be the cell's axes. The three principal coefficients are 2.1, 18.8 and 20.5 × 10⁻⁶/K at 300 K. The lowest lies at 42° to a, 90° to b and 46° to c, and the highest at 48° to a, 90° to b and 44° to c. At that rate β changes by −1.05° for each 1000 K.", "Zero-point motion changes the static crystal's volume by +0.22%, and warming to 300 K by a further +1.05%, which makes 30.50 Å³ per atom. That takes the bulk modulus from the static crystal's 33.8 GPa to 32.0. The heat capacity at 300 K is 24.5 J/(K·mol of atoms) at constant volume, and 24.8 at constant pressure.", "The calculated modes' frequencies follow, in cm⁻¹ at the volume of 0 K, with each one's Grüneisen parameter under an even pressure in brackets. At q = (1/6, 0, 0), which stands for 11.1% of the zone: 16 (1.01), 29 (2.17), 36 (2.62), 48 (1.13), 57 (1.15), 60 (0.58), 97 (−0.04), 101 (2.43), 107 (1.00), 117 (−0.91), 134 (−0.30), 155 (−0.10). At q = (1/6, 0, −1/2), which stands for 11.1% of the zone: 36 (2.41), 40 (2.06), 48 (0.93), 49 (1.65), 66 (2.45), 90 (1.97), 103 (0.02), 109 (1.03), 116 (1.18), 122 (0.38), 150 (0.03), 159 (−0.06). At q = (1/2, 0, 0), which stands for 5.6% of the zone: 40 (0.44), 50 (3.04), 50 (1.66), 66 (2.98), 77 (3.20), 99 (2.81), 108 (2.27), 115 (0.69), 123 (−0.84), 126 (0.29), 138 (−0.14), 160 (−0.01). At q = (1/2, 0, 1/2), which stands for 5.6% of the zone: 54 (3.60), 54 (3.18), 70 (2.71), 80 (2.91), 92 (2.15), 101 (2.72), 116 (0.76), 123 (1.07), 127 (0.27), 131 (0.23), 160 (0.03), 163 (0.16). At q = (1/6, 1/3, 0), which stands for 22.2% of the zone: 37 (0.28), 48 (1.32), 56 (0.44), 64 (0.85), 72 (1.25), 87 (2.57), 102 (1.77), 106 (0.84), 115 (0.82), 125 (−0.08), 135 (−0.69), 145 (0.13). At q = (1/6, 1/3, −1/2), which stands for 22.2% of the zone: 53 (1.37), 58 (1.26), 60 (2.04), 74 (1.53), 88 (2.20), 94 (2.22), 112 (0.94), 117 (0.85), 121 (0.75), 125 (0.25), 150 (0.31), 157 (−0.04). At q = (1/2, 1/3, 0), which stands for 11.1% of the zone: 40 (0.19), 49 (0.88), 52 (1.17), 53 (1.05), 60 (1.32), 66 (0.74), 96 (1.06), 100 (1.75), 108 (1.32), 114 (0.02), 124 (0.02), 138 (−0.80). At q = (1/2, 1/3, −1/2), which stands for 11.1% of the zone: 49 (2.24), 54 (1.15), 59 (0.96), 66 (0.67), 69 (1.82), 87 (2.05), 101 (0.40), 109 (1.28), 115 (1.30), 120 (0.75), 136 (0.20), 153 (−0.20).", "In DFT the crystal has no imaginary mode at the wavevectors that were calculated for these numbers, at the volume that it has at rest. It is stable throughout the zone in the learned potentials PET-OMAD, PET-MAD and PET-OMat, on structures that the potentials relaxed and DFT didn't. Left out are defects, melting and other changes of phase, and any anharmonicity beyond the modes' shift with strain.", "A separate calculation of its harmonic spectrum, by frozen waves, found no imaginary mode at its own wavevectors.", "The remaining notes are on the crystal's structure and ground state.", "In r²SCAN+rVV10, a gap as narrow as this crystal's is often half the real one, or less."]}, "run_times": {"this_property": ["The learned potential PET-OMAD, relaxation, and quasi-harmonic phonons in supercells (4-atom unit cell): 1.7 min on 4 vCPUs (Intel Xeon).", "The learned potential PET-MAD, relaxation, and quasi-harmonic phonons in supercells (4-atom unit cell): 91 s on 4 vCPUs (Intel Xeon).", "The learned potential PET-OMat, relaxation, and quasi-harmonic phonons in supercells (4-atom unit cell): 2.6 min on 4 vCPUs (AMD EPYC).", "r²SCAN+rVV10 single point, 44 runs (4 atoms, 420 k-points): 18 to 28 s each on 4 vCPUs (AMD EPYC), summing to 17 min.", "r²SCAN+rVV10 single point, 736 runs: from 9 s (8 atoms, 210 k-points) to 2.5 min (24 atoms, 96 k-points) on 16 vCPUs, summing to 10 h.", "Together these used 169 vCPU-hours."]}}